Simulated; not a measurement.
{"formula": "Rh8Zn", "space_group": "I4/mmm", "property": "magnetocrystalline anisotropy and orbital moments", "method": {"name": "r²SCAN with spin–orbit coupling, in the projected form, by second variation, summed by tetrahedra, without the spins' canting", "program": "dft", "known_error": "On 20 ferromagnetic metals in our tests, given their measured structures and orders, it had the measured easy direction for 16 and the anisotropy constant within a factor of two for 10, but another order can reverse its sign. r²SCAN has no unique form for spins that can tilt. On 60 random magnets with small cells, in the DFT code but with smearing, older PAW data and coarser k-meshes, the spin–orbit part in its multicollinear form, which we trust less, differed from the projected form's by a median of 21%, and had the other sign for 6."}, "notes": ["The anisotropy field is 2K/M, the magnetic hardness is √(K/μ₀M²), and the bound on the energy product is for a coercivity as large as that field.", "The anisotropy is for 0 K, and includes the dipolar energy. We haven't tested the orbital moments against measurements.", "An element's sites are numbered as they come in the structure."], "caution": "The crystal's structure or ground state is in some doubt; see the notes after the results.", "structure": {"cell": {"a": 8.076, "c": 3.802}, "sites": [["Rh", "8h", 0.3324, 0.3324, 0], ["Rh", "8i", 0.334, 0, 0], ["Zn", "2a", 0, 0, 0]], "relaxed_in": "r²SCAN", "starting_structure": "a calculated one from the Open Quantum Materials Database"}, "values": {"anisotropy_constant_MJ_per_m3": 2.17, "anisotropy_energy_meV_per_magnetic_atom": 0.21, "easy_axis": "c", "direction_is_clear_of_the_k_point_error": true, "anisotropy_field_T": 16, "magnetic_hardness_parameter": 4.93, "bound_on_the_energy_product_kJ_per_m3": 22, "spin_magnetisation_T": 0.34, "orbital_moments_μB": {"spins along c": {"Rh1": 0.039, "Rh2": 0.025}, "spins along a": {"Rh1": 0.039, "Rh2": 0.021}}}, "ground_state": {"method": "r²SCAN", "program": "dft", "energy_above_hull_meV_per_atom": 58, "magnetic_order": "ferromagnetic"}, "notes_on_the_results": {"notes": ["Spin–orbit coupling is added to the collinear state by second variation. In r²SCAN the spin moments within atomic spheres are Rh1 0.52, Rh2 0.39 μB.", "The easy axis is c. Spins at right angles to it, along a, cost 0.210 meV per magnetic atom more, so K = 2.17 MJ/m³, to within about 0.13 from the k-points and how they are summed.", "In meV per magnetic atom, the energy along a less that along c is made of +0.209 from spin–orbit coupling in second variation with smearing, +0.001 from removing the smearing and +0.000 from the dipolar fields between the atoms (without a sample's shape). Half the change in each element's spin–orbit energy is Rh +0.199, Zn +0.001. That splits what two elements cause together equally between them, and would add up to the first part if second order were exact.", "Orbital moments are means over a site's atoms, projected on orthogonalised (Löwdin) atomic orbitals, in second variation, and positive where parallel to the atom's spin.", "The dipolar part is summed over the spin density of the run without spin–orbit coupling. It leaves out each atom's field on itself, taking an atom to be all the points that lie nearest to it.", "In its projected form, r²SCAN sees the spin density only along the direction that is being tested, so a tilt of the spins away from that direction has no exchange field. Symmetry lets the spins cant when they lie along some of these directions. The projected form leaves out the energy of that canting, which can exceed the whole anisotropy, and reverse its sign.", "The finest k-mesh has 2,880 points. The directions' energies are summed on it by tetrahedra, which have no smearing but converge more slowly with the k-mesh. The density, the spin and orbital moments and the elements' shares have a Gaussian smearing of 0.1 eV. The PAW data and the cutoff, of 495 eV, are the defaults of the DFT code.", "The remaining notes are on the crystal's structure and ground state.", "DFT often gives a metal weak moments that the real one lacks, so this one's may not be real.", "The ground state leaves out spin–orbit coupling, which is strong on Rh, and can change or remove the moments, and with them the order and any gap."]}, "run_times": {"this_property": ["r²SCAN single point (9 atoms, 360 k-points, spin-polarised): 18 s on 4 vCPUs (Intel Xeon).", "NumPy and SciPy, dipolar sum over the spin density: 5 s on 4 vCPUs (Intel Xeon).", "r²SCAN single point with force-theorem magnetic anisotropy, continued from the converged state (9 atoms, 360 k-points, 2,880-point k-mesh for the non-self-consistent bands, spin-polarised): 2.8 min on 4 vCPUs (Intel Xeon).", "Together these used 13 vCPU-minutes."]}}